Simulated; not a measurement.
{"formula": "HgBeS2", "space_group": "I-42d", "property": "point defect", "of": {"defect": "S vacancy"}, "method": {"name": "r²SCAN supercell at one k-point, searched from several starting structures in PBEsol, corrected for its size, and set against HSE06's band edges", "program": "VASP 6.6.1, with our DFT code for the band edges and the permittivity, and pydefect 0.10.1 for the correction", "known_error": "Seven anion vacancies' levels were 0.6 eV from measured ones on average; formation energies were 0.5 eV off for Schottky and Frenkel pairs, nearly all in halides, and a like calculation of neutral oxygen vacancies was 0.8 eV off."}, "notes": ["Charges from +2 to −2 were calculated, in a supercell of 48 atoms whose images lie 10.1 Å apart. There, at one mean-value k-point, away from Γ, VASP relaxed 14 defect structures with PBEsol, and then, with r²SCAN, the best at each charge that the defect held. A relaxation stops, often at its first step in the second functional, once it is predicted to gain under 4 meV more in the first or 8 meV in the second, and that gain is counted. One that runs out of steps may have up to 50 meV left. The size correction (after Kumagai and Oba) uses a static permittivity of 12.8 to 19.1 by axis.", "The remaining notes are on the crystal's structure and ground state.", "The gap in r²SCAN is typically 20 to 30% too narrow, by our tests."], "caution": "Some of these results are doubtful; see the notes after them.", "values": {"host_band_gap_eV": 2.5, "stable_charges": [2, 0, -2], "further_charges_may_be_stable": true, "transition_levels": [{"charges": "+2/0", "above_valence_band_eV": 0.98, "below_conduction_band_eV": 1.52}, {"charges": "0/-2", "above_valence_band_eV": 2.48, "below_conduction_band_eV": 0.02}], "formation_energy_with_fermi_level_at_valence_band_top_eV": {"+2": -0.64, "+1": 0.82, "0": 1.32, "-1": 3.87, "-2": 6.27}, "formation_energy_with_fermi_level_in_mid_gap_eV": 1.32, "growth_for_these_energies": {"favours_the_defect": "most", "chemical_potentials_from_elements_at_0_K_eV": {"S": -0.48}, "in_equilibrium_with": ["the phases into which the crystal would decompose, in its place", "elemental Hg", "solid HgS from the Materials Project"]}, "opposite_growth": {"chemical_potentials_from_elements_at_0_K_eV": {"S": 0.0}, "in_equilibrium_with": ["the phases into which the crystal would decompose, in its place", "elemental S"], "adds_to_formation_energy_eV": 0.48}, "capture_of_a_carrier": {"charge_before": 1, "captures": "hole", "zero_phonon_line_eV": 1.46, "relaxation_energy_eV": 1.35, "mean_phonon_energy_meV": 10, "huang_rhys_factor": 138.8, "classical_barrier_to_nonradiative_capture_eV": 0.0, "emission_peak_if_radiative_eV": null, "emission_width_at_300_K_eV": null}}, "structure": {"cell": {"a": 5.481, "c": 10.228}, "sites": [["Hg", "4a", 0, 0, 0], ["Be", "4b", 0, 0, 0.5], ["S", "8d", 0.3182, 0.25, 0.125]], "relaxed_in": "r²SCAN", "starting_structure": "a calculated one from the Alexandria database"}, "ground_state": {"method": "r²SCAN", "program": "our DFT code", "energy_above_hull_meV_per_atom": 45, "magnetic_order": "none"}, "notes_on_the_results": {"notes": ["Aligned by the mean electrostatic potential, HSE06's valence-band top lies 0.40 eV below r²SCAN's, and its conduction-band bottom 0.18 eV above r²SCAN's, whose gap is 1.91 eV with the supercell's settings. These values leave out spin–orbit coupling, which hardly changes the ground state's gap. Unless it is said below, a deep level stays put while those edges move, so its depth changes by that edge's shift.", "The level (+2/0) takes more than one electron at once (negative U), and there the charge +1 lies 0.48 eV higher. The level (0/−2) takes more than one electron at once, but there the charge −1 lies 0.08 eV higher, so near that a negative U isn't shown.", "At a charge of +2, its 2 nearest Be (at first 2.12 Å away) move about 0.55 Å outwards, and its 2 nearest Hg (at first 2.56 Å away) move about 0.45 Å outwards. At a charge of 0, its 2 nearest Be (at first 2.12 Å away) move about 0.5 Å outwards, and its 2 nearest Hg (at first 2.56 Å away) move about 0.75 Å inwards. At a charge of −2, one Hg atom nearby moves 1.4 Å towards the site, and then has 1 Be at 2.46 Å, 2 Hg at 2.81 to 3.26 Å and 1 S at 2.85 Å, while one other Hg atom moves 1.3 Å towards the site.", "These energies put the crystal 45 meV per atom above its competing phases of other formulas, so it is taken as level with them, which narrows the chemical potentials' range or fixes them.", "At a charge of +1 the defect can capture a hole from the valence-band top, which frees 1.46 eV. The atoms then move, by 17.8 amu^½ Å in mass-weighted distance, and give 1.35 eV to phonons, so the emission peaks at 0.11 eV. Of that relaxation, 0.11 eV is the correction for the cell's size, mostly for the ions' polarisation beyond it. The motion and its forces are only those within the cell. By the forces that set off that motion, the phonons' mean energy is 10 meV, and so the Huang–Rhys factor is 139. That makes the band 0.27 eV wide at half its height in the cold, and 0.63 eV at 300 K. The two states' parabolas cross 0.00 eV up, which is the classical barrier to capture without light. Any error in HSE06's gap passes into these energies. This capture is at the level (+2/+1), 1.46 eV above the valence-band top and 1.04 eV below the conduction-band bottom. That isn't among the levels above, since the state at a charge of +1 misses being stable by 0.48 eV where it comes nearest. In that state, with one unpaired electron and 66% of the atoms' spin on two Hg and two S, its 2 nearest Be (at first 2.12 Å away) move about 0.55 Å outwards, and its 2 nearest Hg (at first 2.56 Å away) move about 0.35 Å inwards. Stiff modes rule the phonons' mean energy, so the Huang–Rhys factor is a lower bound. By these energies so much of what the capture frees goes to phonons that it would hardly give light, so its peak and width are only for information. In our tests in GaN, this method's emission peaks were 0.15 to 0.9 eV too low.", "That near the conduction-band bottom, and at so high a charge, (0/−2) may not lie in the gap at all, given the error of the correction for the cell's size.", "With the Fermi level less than 0.32 eV above the valence-band top its energy is below zero, so it would form until it had pushed the Fermi level back.", "The level (0/−2) lies inside r²SCAN's own conduction band, and would leave the gap if it moved with that edge to HSE06's. Only the nearest neighbours are listed, so longer bonds may be left out. HSE06 often makes so wide a gap too narrow, by a few tenths of an eV or, in the widest, by over 2 eV, so levels may lie further from one edge or both than is given, and one just inside the true gap may be missed. The edges' error also passes into the formation energies of charged states, and of those with a shallow or localised carrier."]}, "run_times": {"this_property": ["Our DFT code, r²SCAN single point (8 atoms, 75 k-points): 5 s on 4 vCPUs (Intel Xeon).", "Our DFT code, HSE06 single point with band energies (8 atoms, 75 k-points, bands at 1 k-point): 31 s on 16 vCPUs (Intel Xeon).", "Our DFT code, r²SCAN single point with band energies (8 atoms, 147 k-points, bands at 4 k-points): 4 s on 4 vCPUs (AMD EPYC 9R45).", "Our DFT code, r²SCAN DFPT Γ-point phonons, permittivity and Born charges with their ground state (8 atoms, 5×5×5 k-mesh, further k-points of its own for the field's response): 23 s on 16 vCPUs (AMD EPYC).", "Our DFT code, r²SCAN DFPT Γ-point phonons with their ground state (8 atoms, 432 k-points): 28 s on 16 vCPUs (AMD EPYC).", "pydefect, finite-size charge corrections, 16 runs: 1 to 3 s each on 4 vCPUs, summing to 31 s.", "Its runs, timed or not, include those on the perfect crystal, and any on an element, but not those behind its hull of competing phases."]}}